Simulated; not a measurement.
{"formula": "Ba3ThSe5S2", "space_group": "Imm2", "property": "doping limits", "method": {"name": "r²SCAN+rVV10 supercells of the charged native defects, at one k-point, corrected for their size, and set against HSE06's band edges", "program": "VASP 6.6.1, with our DFT code for the band edges and the permittivity, and pydefect 0.10.1 for the correction", "known_error": "Where two crystals' limits differed by 0.75 eV or more, the one with the lower value had reached the higher measured carrier density in 26 of 26 p-type pairs, mostly against three oxides, and 36 of 47 n-type ones, and in wide gaps the limits can be too hopeful by 0.7 eV or more."}, "notes": ["A limit is the Fermi level at which the first of these native defects costs nothing, and says nothing of whether a dopant dissolves or is shallow.", "The remaining notes are on the crystal's structure and ground state.", "The gap in r²SCAN+rVV10 is typically 20 to 30% too narrow, by our tests."], "values": {"host_band_gap_eV": 2.48, "p_type_limit_above_valence_band_eV": null, "n_type_limit_below_conduction_band_eV": null, "growth_for_these_limits": "the only one that competing phases leave"}, "structure": {"cell": {"a": 5.818, "b": 12.45, "c": 9.342}, "sites": [["Ba", "2a", 0, 0, 0], ["Ba", "4d", 0, 0.2625, 0.2986], ["Th", "2b", 0, 0.5, 0.92], ["Se", "2a", 0, 0, 0.3603], ["Se", "4d", 0, 0.2652, 0.9537], ["Se", "4d", 0, 0.4046, 0.6177], ["S", "4c", 0.3196, 0, 0.7088]], "relaxed_in": "r²SCAN+rVV10", "starting_structure": "a calculated one, made by putting other elements into a structure from the Materials Project or the Crystallography Open Database and relaxing it with the learned potential PET-OMat"}, "ground_state": {"method": "r²SCAN+rVV10", "program": "our DFT code", "energy_above_hull_meV_per_atom": 33, "magnetic_order": "none"}, "notes_on_the_results": {"notes": ["The limits are from vacancies of Ba, Th, Se and S; the vacancies of whole Se₂ and S₂ groups; interstitial Ba, Th, Se and S; the antisites Ba on Se, Ba on S, Th on Ba, Th on Se, Th on S, Se on Ba, Se on Th, Se on S, S on Ba, S on Th, S on Se and Ba on Th. Net charges are in brackets, with any spin. The elements' usual charges are no guide here, so each is taken with its electrons paired at growing charges of both signs, up to one that is too great for it, and beyond 4 only as far as its ions' full charges lead. One that involves only Ba or Th keeps its usual charge, though. Unpaired electrons are tried where one of those states has a level for them. A listed state needn't be the defect's stable one anywhere in the gap, and at a high charge may include carriers that the host traps beside it. A defect that rebuilds its bonds in a way that wasn't calculated may cost less, which would make a limit too hopeful. No group was calculated as an interstitial. The supercell has 55 atoms, and its images lie 11.7 Å apart. There, at one mean-value k-point, away from Γ, VASP relaxed 307 defect structures with PBEsol, and then, with r²SCAN+rVV10, each defect's best at each charge that it held. A relaxation stops, often at its first step in the second functional, once it is predicted to gain under 4 meV more in the first or 8 meV in the second, and that gain is counted. One that runs out of steps may have up to 50 meV left. The size correction (after Kumagai and Oba) uses a static permittivity of 10.3 to 13.3 by axis.", "Aligned by the mean electrostatic potential, HSE06's valence-band top lies 0.29 eV below r²SCAN+rVV10's, and its conduction-band bottom 0.39 eV above r²SCAN+rVV10's, whose gap is 1.80 eV with the supercell's settings. These values leave out spin–orbit coupling, which narrows the ground state's gap by 0.05 eV. HSE06 can make a gap this wide too narrow, and both limits too hopeful. In our tests the limits were up to 0.7 eV too hopeful in main-group oxides and nitrides, and the gaps fell shortest in salts, while those of titanates and a tantalate were about right. The chemical potentials are bounded by the crystal's competing phases, calculated in our DFT code with r²SCAN+rVV10 at 0 K. Any lower form of its own formula is ignored. These energies put the crystal 33 meV per atom above its competing phases of other formulas, so it is taken as level with them, which narrows the chemical potentials' range or fixes them.", "p-type limit: not settled, since the whole cell rearranged around one form of interstitial Th (4+) and one form of Th on Se (6+), which might pin first. The structures that did settle put it at 0.33 eV or more, counted from the valence-band top into the gap. With the Fermi level at that value, Th on Ba (2+) costs nothing. This is with chemical potentials, counted from the elements at 0 K, of −4.65 eV for Ba, −6.20 eV for Th, −0.14 eV for Se and −0.47 eV for S, in equilibrium with solid BaSe from the Materials Project, solid BaSe₃ from the Materials Project, solid BaTh₂S₅ from the Materials Project and solid Ba₃ThSe₇ from the Materials Project.", "In that growth, with the Fermi level at the valence-band top, the formation energies, in the order in which the donors would pin it, are −0.66 eV for Th on Ba (2+), 0.09 eV for Ba on Se (2+), 0.27 eV for Th on Se (4+), 0.19 eV for interstitial Ba (2+), 0.34 eV for Se on S (2+), 0.73 eV for interstitial Th (4+), 0.96 eV for Th on S (4+), 0.50 eV for Ba on S (2+), 0.80 eV for Ba on Se (3+, spin 1/2), 0.54 eV for interstitial Se (2+), 0.63 eV for the Se₂ vacancy (2+), 0.96 eV for interstitial Se (3+, spin 1/2), 0.99 eV for Th on Se (3+, spin 1/2), 1.04 eV for interstitial Th (3+, spin 1/2), 1.46 eV for Ba on Se (4+), 0.76 eV for the S₂ vacancy (2+), 1.24 eV for Th on S (3+, spin 1/2), 0.41 eV for Th on Ba (+, spin 1/2), 2.50 eV for Th on Se (6+), 0.86 eV for interstitial S (2+), 1.73 eV for interstitial Se (4+), 0.87 eV for the Se vacancy (2+), 2.41 eV for Th on Se (5+, spin 1/2), 1.25 eV for Se on Ba (2+), 0.68 eV for the S vacancy (+, spin 1/2), 0.69 eV for interstitial Se (+, spin 1/2), 2.99 eV for Se on Th (4+), 1.50 eV for Th on Se (2+), 3.93 eV for S on Th (5+, spin 1/2), 2.48 eV for Se on Th (3+, spin 1/2), 1.70 eV for Th on S (2+), 3.51 eV for S on Th (4+), 0.98 eV for interstitial S (+, spin 1/2), 2.02 eV for S on Ba (2+), 3.28 eV for S on Th (3+, spin 1/2), 2.22 eV for Se on Th (2+), 1.28 eV for Se on Ba (+, spin 1/2), 1.44 eV for interstitial Ba (+, spin 1/2), 1.45 eV for the Se vacancy (+, spin 1/2), 3.06 eV for S on Th (2+), 1.67 eV for the S₂ vacancy (+, spin 1/2), 1.72 eV for Ba on S (+, spin 1/2), 1.91 eV for the Se₂ vacancy (+, spin 1/2), 1.94 eV for S on Ba (+, spin 1/2), 2.14 eV for Th on Se (+, spin 1/2), 2.59 eV for Th on S (+, spin 1/2), 2.76 eV for Se on Th (+, spin 1/2) and 3.57 eV for S on Th (+, spin 1/2). Where a defect costs more at a greater charge, by these energies it never takes that charge with the Fermi level in the gap. For Th on S (6+) there is only a rough estimate from PBEsol, by which it would pin the Fermi level later. Th on Ba (2+) has 5 Se at 2.94 to 3.30 Å and 2 S at 2.98 Å, where Ba had 5 Se at 3.22 to 3.47 Å and 2 S at 3.25 Å.", "n-type limit: not settled, since the whole cell rearranged around the S vacancy (4−), which might pin first. The structures that did settle put it at 1.06 eV or more, counted from the conduction-band bottom into the gap. With the Fermi level at that value, Se on S (2−) costs nothing. This is in the same growth.", "In that growth, with the Fermi level at the conduction-band bottom, the formation energies, in the order in which the acceptors would pin it, are −2.11 eV for Se on S (2−), −3.81 eV for Se on S (4−), −2.81 eV for Se on S (3−, spin 1/2), −1.72 eV for S on Se (2−), −3.26 eV for S on Se (4−), −4.00 eV for Se on S (5−, spin 1/2), −1.55 eV for the Ba vacancy (2−), −0.77 eV for Se on S (−, spin 1/2), −1.50 eV for the S vacancy (2−), −2.99 eV for the Se vacancy (4−), −2.15 eV for S on Se (3−, spin 1/2), −2.11 eV for the Se vacancy (3−, spin 1/2), −2.11 eV for the S vacancy (3−, spin 1/2), −1.39 eV for Ba on Th (2−), −1.38 eV for the Se vacancy (2−), −1.32 eV for interstitial Se (2−), −2.64 eV for interstitial Se (4−), −2.56 eV for interstitial S (4−), −1.25 eV for interstitial S (2−), −2.49 eV for Se on Ba (4−), −1.86 eV for interstitial Se (3−, spin 1/2), −1.77 eV for interstitial S (3−, spin 1/2), −0.59 eV for S on Se (−, spin 1/2), −1.71 eV for Se on Ba (3−, spin 1/2), −1.96 eV for S on Ba (4−), −0.85 eV for Se on Ba (2−), −0.77 eV for S on Ba (2−), −0.36 eV for the S vacancy (−, spin 1/2), −1.01 eV for S on Ba (3−, spin 1/2), −1.16 eV for the Se₂ vacancy (4−), −0.24 eV for the Se vacancy (−, spin 1/2), −1.47 eV for Se on Th (7−, spin 1/2), −0.67 eV for the Th vacancy (4−), −0.93 eV for Se on Th (6−), −0.66 eV for S on Th (6−), −0.37 eV for Se on Th (5−, spin 1/2), −0.20 eV for the Se₂ vacancy (3−, spin 1/2), −0.06 eV for interstitial Se (−, spin 1/2), −0.17 eV for Th on S (5−, spin 1/2), −0.04 eV for Ba on Se (2−), 0.01 eV for S on Th (5−, spin 1/2), 0.07 eV for the Th vacancy (3−, spin 1/2), 0.15 eV for the S₂ vacancy (4−), 0.27 eV for Se on Th (4−), 0.38 eV for S on Th (4−), 0.44 eV for Se on Th (3−, spin 1/2), 0.45 eV for the S₂ vacancy (3−, spin 1/2), 0.19 eV for interstitial S (−, spin 1/2), 0.20 eV for the Ba vacancy (−, spin 1/2), 0.77 eV for Th on S (3−, spin 1/2), 0.63 eV for the Se₂ vacancy (2−), 0.71 eV for the S₂ vacancy (2−), 1.10 eV for S on Th (3−, spin 1/2), 0.38 eV for Se on Ba (−, spin 1/2), 0.94 eV for Ba on S (2−), 0.99 eV for Se on Th (2−), 1.31 eV for Th on S (2−), 1.33 eV for Th on Se (2−), 1.46 eV for S on Th (2−), 0.74 eV for Ba on Th (−, spin 1/2), 0.86 eV for S on Ba (−, spin 1/2), 1.23 eV for Ba on Se (−, spin 1/2), 1.58 eV for the S₂ vacancy (−, spin 1/2), 1.87 eV for the Se₂ vacancy (−, spin 1/2), 1.92 eV for Ba on S (−, spin 1/2), 1.98 eV for Se on Th (−, spin 1/2), 2.50 eV for Th on S (−, spin 1/2), 2.52 eV for Th on Se (−, spin 1/2) and 2.56 eV for S on Th (−, spin 1/2). For the S vacancy (5−), Ba on Se (4−), Ba on S (4−), Ba on S (3−), Th on Se (4−) and Th on S (4−) there is only a rough estimate from PBEsol, by which each would pin the Fermi level later. Se on S (2−) has 1 S at 2.38 Å, where S had 1 S at 2.10 Å (of which 1 S is now 2.91 Å away), and lies 0.7 Å off the site.", "The Se vacancy (4+), the Se vacancy (3+), the S vacancy (2+), the Se₂ vacancy (4+), the Se₂ vacancy (3+), the S₂ vacancy (4+), the S₂ vacancy (3+), interstitial S (4+), interstitial S (3+), Ba on Se (5+), Ba on S (4+), Ba on S (3+), Th on Se (7+), Se on Ba (4+), Se on Ba (3+), Se on S (4+), Se on S (+), Se on S (3+), S on Ba (4+), S on Ba (3+), S on Se (2+) and S on Se (+) are left out, since each doesn't hold that charge here, and takes electrons from the valence band or from distant atoms. Whether a defect holds a charge was tested only in PBEsol or r²SCAN, so a state that is left out might be held with the Fermi level between r²SCAN's band edge and HSE06's. A hole or an electron in a wide orbital that is made of a band's own states is taken to move with that band's edge from r²SCAN to HSE06. The formation energies above include that change, which is 0.29 eV for the S vacancy (+, spin 1/2), 0.59 eV for interstitial Se (4+), 0.29 eV for interstitial Se (3+, spin 1/2) and 0.29 eV for Ba on Th (−, spin 1/2)."]}, "run_times": {"this_property": ["Our DFT code, r²SCAN single point, 2 runs (11 atoms): 14 s (32 k-points) and 29 s (135 k-points) on 4 vCPUs (Intel Xeon).", "Our DFT code, r²SCAN single point with band energies, 4 runs (11 atoms): from 14 s (32 k-points, bands at 17 k-points) to 38 s (32 k-points, bands at 57 k-points) on 4 vCPUs, summing to 93 s.", "Our DFT code, HSE06 single point with band energies (11 atoms, 32 k-points, bands at 2 k-points): 1.9 min on 16 vCPUs (Intel Xeon).", "Our DFT code, r²SCAN DFPT Γ-point phonons, permittivity and Born charges with their ground state (11 atoms, 45 k-points, further k-points of its own for the field's response): 35 s on 16 vCPUs (AMD EPYC).", "pydefect, finite-size charge corrections, 429 runs: 1 to 4 s each on 4 vCPUs, summing to 15 min.", "Its runs, timed or not, include those on the perfect crystal, and any on an element, but not those behind its hull of competing phases."]}}